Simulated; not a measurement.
{"formula": "C16H12FeN6S4", "space_group": "P2_1/c", "property": "magnetic moments under pressure", "method": {"name": "r²SCAN+rVV10, from cells of slightly less and more volume with the shape and atoms relaxed, at 0 K", "program": "dft", "known_error": "In our tests of r²SCAN on three strongly magnetic metals, the net moment's fall with pressure was within 12% of the measured one in two of them, but three times too small in YFe₂, and in 29 crystals whose d ln m/d ln V was 1 or more, another meta-GGA found no magnetic order in half, and typically differed by a factor of two in the rest."}, "notes": ["Its molecules, chains or layers are only weakly bound to one another, so the modulus, and any slope per GPa, is rough.", "The remaining notes are on the crystal's structure and ground state.", "Without a U, r²SCAN+rVV10 can turn an insulating salt or complex with moments into a metal.", "r²SCAN+rVV10 can give a metal moments that are too large, or that the real one lacks, and can choose the wrong order."], "caution": "The crystal's structure or ground state is in some doubt; see the notes after the results.", "structure": {"cell": {"a": 5.685, "b": 11.317, "c": 14.687, "beta": 94.76}, "sites": [["Fe", "2a", 0, 0, 0], ["C", "4e", 0.0476, 0.0221, 0.5404], ["C", "4e", 0.0761, 0.6605, 0.6807], ["C", "4e", 0.2571, 0.5219, 0.0909], ["C", "4e", 0.3274, 0.0293, 0.6762], ["C", "4e", 0.396, 0.6153, 0.061], ["C", "4e", 0.41, 0.153, 0.3852], ["C", "4e", 0.4776, 0.6227, 0.4451], ["C", "4e", 0.4795, 0.0127, 0.2719], ["N", "4e", 0.0285, 0.5942, 0.6201], ["N", "4e", 0.2883, 0.5897, 0.4588], ["N", "4e", 0.3516, 0.1015, 0.3037], ["H", "4e", 0.0369, 0.5955, 0.9276], ["H", "4e", 0.2094, 0.1342, 0.2639], ["H", "4e", 0.2271, 0.1018, 0.7015], ["H", "4e", 0.354, 0.6593, -0.0037], ["H", "4e", 0.2965, 0.2237, 0.405], ["H", "4e", 0.421, 0.5204, 0.7049], ["S", "4e", 0.1429, 0.7485, 0.766], ["S", "4e", 0.2599, 0.1689, 0.0752]], "relaxed_in": "r²SCAN+rVV10", "starting_structure": "a measured one from the Crystallography Open Database"}, "values": {"log_moment_slope_with_log_volume": 0.37, "hydrostatic_bulk_modulus_GPa": 13.1}, "ground_state": {"method": "r²SCAN+rVV10", "program": "dft", "energy_above_hull_meV_per_atom": 243, "magnetic_order": "ferromagnetic", "kind_of_order_is_decided_in_this_method": false}, "notes_on_the_results": {"notes": ["With 2% less and more volume (steps of 0.02 in ln V), and the shape and atoms relaxed, in the same magnetic order, the pressure changes by +0.28 and −0.24 GPa, which is a bulk modulus of 13.1 GPa. Each 1% of volume changes a by 0.02%, b by 0.56% and c by 0.41%, and the angles too.", "The integral of the spin density's size, which is 0.12 μB per atom, changes by −0.77% when squeezed and by +0.71% when stretched, so d ln m/d ln V is 0.37. The net moment doesn't change.", "The remaining notes are on the crystal's structure and ground state.", "The magnetic order is undecided, since the lowest states are too close to rank with confidence.", "The ground state's Fermi level lies about 0.4 eV above a gap of about 0.8 eV, with 2 electrons between them for every 78 atoms, and about 1.0 eV below a gap of about 0.6 eV, with 8 holes between them for every 78 atoms."]}, "run_times": {"this_property": ["r²SCAN+rVV10 relaxation in a fixed cell, 7 runs (78 atoms, 108 k-points, spin-polarised): from 2.2 min (2 steps) to 14 min (9 steps) on 16 vCPUs, summing to 41 min."]}}